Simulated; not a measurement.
{"formula": "GaF3", "space_group": "R-3c", "property": "surface energy and band edges", "of": {"face": "(1 0 -1 4)", "termination": "F, with GaF at 0.99 Å beneath it as cut"}, "method": {"name": "r²SCAN on a slab, with HSE06 for the band edges that are marked so", "program": "dft", "known_error": "In our tests on ten faces, ionisation energies were on average 0.4 eV off in HSE06 and 0.8 in r²SCAN, and up to 1.1 and 1.7 too low (MgO), and seven faces' affinities 0.3 and 0.4 eV off on average, and up to 0.9 and 1.2; the surface energy is untested."}, "notes": ["The band edges are the crystal's own, and leave out the face's states in the gap.", "The cut breaks 11.3 Ga–F (1.89 Å) bonds per nm², for the two new faces together.", "The slab is bare and stoichiometric. A learned potential (PET-OMat) chose its cut and starting positions, from which r²SCAN relaxed it, with its middle held. A reconstruction may have been missed.", "The remaining notes are on the crystal's structure and ground state.", "The gap of a halide in r²SCAN is typically 25 to 35% too narrow, by our tests."], "caution": "Some of these results are doubtful; see the notes after them.", "values": {"surface_energy_J_per_m2": 0.93, "ionisation_energy_eV": 12.48, "electron_affinity_eV": 6.26, "ionisation_energy_hse06_eV": 13.71, "electron_affinity_hse06_eV": 5.96, "gap_at_face_eV": 4.54, "filled_surface_states_above_valence_top_eV": 1.68, "tensile_surface_stress_averaged_over_directions_N_per_m": -0.2, "outer_atoms_move_out_from_slab_middle_A": {"F": 0.45}}, "structure": {"cell": {"a": 4.936, "c": 13.1}, "sites": [["Ga", "6b", 0, 0, 0], ["F", "18e", 0.3805, 0, 0.25]], "relaxed_in": "r²SCAN", "starting_structure": "a measured one from the Crystallography Open Database", "slab": {"atoms": 48, "thickness_A": 15.6, "surface_cell": {"a": 4.94, "b": 7.18, "gamma": 90.0}}}, "ground_state": {"method": "r²SCAN", "program": "dft", "energy_above_hull_meV_per_atom": 0, "magnetic_order": "none"}, "notes_on_the_results": {"notes": ["The gap is wider than any in our tests, so the band edges may be off by more than in those."]}, "run_times": {"this_property": ["The learned potential PET-OMat, first guess at the structure, which DFT may not use (8 atoms): 9 s on 4 vCPUs (Intel Xeon).", "The learned potential PET-OMat, screening and relaxations of candidate slabs, 3 runs (at most 128 atoms): from 60 s (1 face) to 10 min (13 faces) on 16 vCPUs, summing to 12 min.", "r²SCAN relaxation in a fixed cell, 8 runs (cell with vacuum): from 10 s (24 atoms, 16 k-points, 5 steps) to 69 s (64 atoms, 12 k-points, 7 steps) on 16 vCPUs (AMD EPYC), summing to 4.1 min.", "r²SCAN single point, 9 runs: from 4 s (8 atoms, 150 k-points) to 20 s (40 atoms, 12 k-points, cell with vacuum) on 4 vCPUs (AMD EPYC), summing to 86 s.", "r²SCAN single point, 6 runs (cell with vacuum): from 8 s (24 atoms, 20 k-points) to 26 s (64 atoms, 12 k-points) on 16 vCPUs (AMD EPYC), summing to 99 s.", "r²SCAN single point with band energies, 4 runs (cell with vacuum): from 26 s (48 atoms, 15 k-points, bands at 22 k-points) to 60 s (64 atoms, 12 k-points, bands at 29 k-points) on 16 vCPUs (AMD EPYC), summing to 2.6 min.", "r²SCAN single point with band energies, 2 runs (8 atoms, bands at 1 k-point): 4 s (4×4×4 k-mesh) and 4 s (108 k-points) on 4 vCPUs (AMD EPYC).", "HSE06 single point with band energies (8 atoms, 4×4×4 k-mesh, bands at 2 k-points): 12 s on 16 vCPUs (AMD EPYC).", "HSE06 single point, 4 runs (cell with vacuum): from 2.2 min (24 atoms, 9 k-points) to 3.6 min (40 atoms, 6 k-points) on 16 vCPUs (AMD EPYC), summing to 12 min.", "Together these used 8.9 vCPU-hours.", "These runs were for 4 cuts of its faces together."]}}